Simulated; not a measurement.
{"formula": "NiRuF6", "space_group": "R-3", "property": "surface energy and band edges", "of": {"face": "(0 0 0 1)", "termination": "half a plane of Ni, with 3 F at 1.15 Å beneath it as cut"}, "method": {"name": "r²SCAN+U (U = 2.4 eV on Ni) on a slab, with HSE06 for the band edges that are marked so", "program": "dft", "known_error": "Magnets with a gap are untested, and on ten faces of other crystals ionisation energies were on average 0.8 eV too low in r²SCAN and 0.4 eV off in HSE06, and up to 1.7 and 1.1 too low. No slab in those tests had a U."}, "notes": ["The slab was started in the crystal's magnetic order, and no other was tried at the face.", "The band edges are the crystal's own, and leave out the face's states in the gap.", "The moments are sizes, for each element's outermost atoms, however deep those lie. Each is within a sphere whose radius is about 0.4 of its atom's shortest bond, so a change in that bond at the face changes the value by that alone.", "The cut leaves half of one plane on each side, and a face that ends in a whole plane can have very different values.", "The cut breaks 14.2 Ni–F (1.98 to 2.01 Å) bonds per nm², for the two new faces together.", "With a U, the d or f electrons at a face may have several states, and no other was sought.", "The slab is bare and stoichiometric. A learned potential (PET-OMat) chose its cut and starting positions, from which r²SCAN+U relaxed it, with its middle held. A reconstruction may have been missed.", "The remaining notes are on the crystal's structure and ground state.", "r²SCAN+U can choose the wrong magnetic order, or give one to a crystal that really has none."], "caution": "Some of these results are doubtful; see the notes after them.", "values": {"surface_energy_J_per_m2": 0.6, "ionisation_energy_eV": 7.85, "electron_affinity_eV": 7.19, "ionisation_energy_hse06_eV": 9.91, "electron_affinity_hse06_eV": 7.45, "gap_at_face_eV": 0.29, "filled_surface_states_above_valence_top_eV": 0.36, "tensile_surface_stress_averaged_over_directions_N_per_m": -1.2, "outer_atoms_move_out_from_slab_middle_A": {"Ni": -2.17}, "moment_within_spheres_of_topmost_atoms_μB": {"Ni": 1.72, "Ru": 1.07}, "their_moment_within_spheres_in_the_crystal_μB": {"Ni": 1.73, "Ru": 1.17}}, "structure": {"cell": {"a": 4.946, "c": 13.698}, "sites": [["Ni", "3a", 0, 0, 0], ["Ru", "3b", 0, 0, 0.5], ["F", "18f", 0.009, 0.3608, 0.2492]], "relaxed_in": "r²SCAN+U (U = 2.4 eV on Ni)", "starting_structure": "a calculated one, made by putting other elements into a structure from the Materials Project or the Crystallography Open Database and relaxing it with the learned potential PET-OMat", "slab": {"atoms": 80, "thickness_A": 22.8, "surface_cell": {"a": 4.93, "b": 8.6, "gamma": 90.6}}}, "ground_state": {"method": "r²SCAN+U", "program": "dft", "energy_above_hull_meV_per_atom": 0, "magnetic_order": "antiferromagnetic"}, "notes_on_the_results": {"notes": ["Relaxing forms new Ni–F bonds of 2.04 Å in place of severed ones.", "It moves Ni atoms by up to 2.2 Å, so the values are of a face that has rearranged, and may no longer end as it was cut.", "HSE06 changes the step in potential across the face by 0.7 eV, far more than usual, so its band edges are less sure.", "The remaining notes are on the crystal's structure and ground state.", "In its magnetic order, a distortion strains the crystal by up to 0.8% and shifts atoms by up to 0.02 Å, which is averaged out in the structure that is given.", "The crystal has moments on Ru, which has no U, and in our tests on such compounds the gap in r²SCAN+U was typically a third of HSE06's.", "The ground state leaves out spin–orbit coupling, which is strong on Ru, and can change or remove the moments, and with them the order and any gap."]}, "run_times": {"this_property": ["The learned potential PET-OMat, first guess at the structure, which DFT may not use (16 atoms): 10 s on 4 vCPUs (AMD EPYC).", "The learned potential PET-OMat, screening and relaxations of candidate slabs, 4 runs: from 3.9 min (at most 96 atoms, 1 face) to 11 min (at most 96 atoms, 13 faces) on 16 vCPUs (AMD EPYC), summing to 24 min.", "r²SCAN+U relaxation in a fixed cell, 8 runs (spin-polarised, cell with vacuum): from 1.9 min (32 atoms, 25 k-points, 6 steps) to 9.6 min (80 atoms, 40 k-points, 6 steps) on 16 vCPUs (AMD EPYC), summing to 30 min.", "r²SCAN+U single point, 14 runs (spin-polarised): from 23 s (16 atoms, 180 k-points) to 16 min (80 atoms, 77 k-points, cell with vacuum) on 16 vCPUs (AMD EPYC), summing to 57 min.", "r²SCAN+U single point with band energies, 4 runs (spin-polarised): from 9 s (16 atoms, 48 k-points, bands at 1 k-point) to 20 min (80 atoms, 77 k-points, bands at 29 k-points, cell with vacuum) on 16 vCPUs (AMD EPYC), summing to 25 min.", "HSE06 single point with band energies (16 atoms, 48 k-points, bands at 3 k-points, spin-polarised): 51 s on 16 vCPUs (AMD EPYC).", "HSE06 single point, 2 runs (spin-polarised, cell with vacuum): 3.1 min (32 atoms, 12 k-points) and 12 min (48 atoms, 15 k-points) on 16 vCPUs (AMD EPYC).", "Together these used 40 vCPU-hours.", "These runs were for 4 cuts of its faces together."]}}